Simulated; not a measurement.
{"formula": "AgCuInGaTe4", "space_group": "I-4", "property": "point defect", "of": {"defect": "N on Te's site"}, "method": {"name": "HSE06 supercell at one k-point, with the atoms held where r²SCAN+rVV10 left them after a search in PBEsol, and corrected for its size", "program": "VASP 6.6.1, with our DFT code for the band gap and the permittivities, and pydefect 0.10.1 for the correction", "known_error": "Only two deep acceptors' levels were checked, which were 0.06 and 0.13 eV deeper than measured."}, "notes": ["Charges from +1 to −1 were calculated, in a supercell of 48 atoms whose images lie 11.6 Å apart. There, at one mean-value k-point, away from Γ, VASP relaxed eight defect structures with PBEsol, and then, with r²SCAN+rVV10, the best at each charge that the defect held. A relaxation stops, often at its first step in the second functional, once it is predicted to gain under 4 meV more in the first or 8 meV in the second, and that gain is counted. One that runs out of steps may have up to 50 meV left. The size correction (after Kumagai and Oba) uses a static permittivity of 12.8 to 13.4 by axis.", "Only the nearest neighbours are listed, so longer bonds may be left out.", "A shallow level's depth isn't the hybrid's own, since the model takes its mass and permittivity from the study in r²SCAN.", "The remaining notes are on the crystal's structure and ground state.", "r²SCAN+rVV10 puts Cu's and Ag's filled d levels too high, so such a compound's gap is typically 0.6 to 1.1 eV too narrow, and can close.", "With spin–orbit coupling a gap in r²SCAN+rVV10 is usually too narrow, so it needn't be nearer the real one than the gap without."], "caution": "Some of these results are doubtful; see the notes after them.", "values": {"host_band_gap_eV": 1.1, "stable_charges": [0, -1], "transition_levels": [{"charges": "0/-1", "above_valence_band_eV": 0.03, "below_conduction_band_eV": 1.08, "kind": "shallow acceptor"}]}, "structure": {"cell": {"a": 6.256, "c": 12.25}, "sites": [["Ag", "2a", 0, 0, 0], ["Cu", "2c", 0, 0.5, 0.25], ["In", "2d", 0, 0.5, 0.75], ["Ga", "2b", 0, 0, 0.5], ["Te", "8g", 0.2241, 0.2581, 0.3744]], "relaxed_in": "r²SCAN+rVV10", "starting_structure": "a calculated one from the Materials Project"}, "ground_state": {"method": "r²SCAN+rVV10", "program": "our DFT code", "energy_above_hull_meV_per_atom": 5, "magnetic_order": "none"}, "notes_on_the_results": {"notes": ["VASP then ran HSE06 on two of the defect's structures and on the perfect cell, with the atoms held. Those are the states that were stable in r²SCAN or might become so, and the hybrid hasn't tested any other charge. The valence-band top is the perfect cell's highest level, moved by r²SCAN's step from its k-point to the true top, and the gap of 1.1 eV is HSE06's by our DFT code. These values leave out spin–orbit coupling, which narrows the ground state's gap by 0.18 eV.", "As the Fermi level rises through the gap, the defect's charge goes from 0 to −1. (0/−1) is shallow: no deeper state of its hole was found, and a hydrogen-like model with a calculated band mass of 0.31 free-electron masses binds it by roughly 0.025 eV. No positive state was found to be stable in the gap.", "Counting from the valence-band top, the study from r²SCAN+rVV10's energies, in the same gap, has (0/−1) shallow, about 0.025 eV from the valence-band top by a hydrogen-like model.", "At a charge of −1, it has 1 Ga at 1.91 Å, 1 Cu at 1.94 Å, 1 In at 2.15 Å and 1 Ag at 2.27 Å, where Te had 1 Cu at 2.57 Å, 1 Ga at 2.63 Å, 1 Ag at 2.76 Å and 1 In at 2.81 Å, and lies 0.3 Å off the site, and one Cu atom has moved 0.8 Å towards the defect's site.", "In HSE06 some of the charge is in a band at a charge of 0, so that state is left out.", "These further numbers aren't settled. A state at a charge of 0 isn't counted, since some of the charge is in a band. If it is counted, then by HSE06's own states, at 0 and −1, (0/−1) lies 0.04 eV inside the valence band. The energy of so spread a hole depends on the cell. At its one k-point, the perfect crystal's highest filled level lies 0.19 eV below the valence-band top, and the hole gains up to 0.09 eV by exchange with itself."]}, "run_times": {"this_property": ["Our DFT code, r²SCAN single point, 2 runs (8 atoms): 13 s (36 k-points) and 27 s (144 k-points) on 4 vCPUs (Intel Xeon Platinum 8488C).", "Our DFT code, r²SCAN single point with band energies, 3 runs (8 atoms): from 14 s (5×5×5 k-mesh, bands at 3 k-points) to 46 s (75 k-points, bands at 4 k-points) on 4 vCPUs, summing to 1.7 min.", "Our DFT code, HSE06 single point with band energies (8 atoms, 75 k-points, bands at 1 k-point): 69 s on 16 vCPUs (Intel Xeon).", "Our DFT code, r²SCAN DFPT Γ-point phonons, permittivity and Born charges with their ground state (8 atoms, 144 k-points, further k-points of its own for the field's response): 2.8 min on 16 vCPUs (Intel Xeon).", "pydefect, finite-size charge corrections, 8 runs: 2 to 3 s each on 4 vCPUs, summing to 22 s.", "Its runs, timed or not, include those on the perfect crystal, and the semilocal search for the defect's structures."]}}